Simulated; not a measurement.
{"formula": "Bi2O2S", "space_group": "I4/mmm", "property": "infrared spectrum", "method": {"name": "r²SCAN, from the harmonic vibrations at Γ and the Born charges", "program": "dft", "known_error": "In our tests of r²SCAN on 200 measured infrared and Raman lines of 41 crystals, half of the frequencies were within 1.6% and nine in ten within 7%, soft ones worst, but no intensity was compared with a measurement."}, "notes": ["By symmetry, the optical modes are A1g + B1g + 2Eg, seen in Raman spectra alone; and 2A2u + 2Eu, seen in infrared spectra alone.", "Only a few kinds of bond are examined in naming a mode's motion, so it may also stretch others.", "The lines are at their harmonic, transverse frequencies, and a negative one is imaginary. Stability away from Γ wasn't calculated. Intensities are areas, averaged over directions and for a mole of the formula as it's written. A relative one has the largest as 100, and is null where symmetry forbids the line. Brackets give the direction of the field that is absorbed. Only the main shares of the kinetic energy are given.", "The values leave out spin–orbit coupling.", "The remaining notes are on the crystal's structure and ground state.", "Without spin–orbit coupling, the gap in r²SCAN of a compound of Pb, Bi or Po can be far wider than the real one, as it is in PbTe and Bi₂Te₃.", "With spin–orbit coupling a gap in r²SCAN is usually too narrow, so it needn't be nearer the real one than the gap without."], "caution": "Some of these results are doubtful; see the notes after them.", "values": {"infrared_active_lines": 4, "strongest_line_cm-1": null, "as_calculated_for_the_unstable_structure": {"strongest_line_cm-1": null, "its_intensity_km_per_mol": null, "total_intensity_km_per_mol": 7384, "highest_polar_longitudinal_frequency_cm-1": 532, "lines": [{"frequency_cm-1": -36, "symmetry": "Eu (⊥ c)", "relative_intensity": 100, "raman_active": false, "kinetic_energy": "S 82%"}, {"frequency_cm-1": 49, "symmetry": "A2u (∥ c)", "relative_intensity": 37, "raman_active": false, "kinetic_energy": "S 81%"}, {"frequency_cm-1": 63, "symmetry": "Eg", "relative_intensity": null, "raman_active": true, "kinetic_energy": "Bi 100%"}, {"frequency_cm-1": 174, "symmetry": "A1g", "relative_intensity": null, "raman_active": true, "kinetic_energy": "Bi 100%"}, {"frequency_cm-1": 283, "symmetry": "Eu (⊥ c)", "relative_intensity": 78, "raman_active": false, "kinetic_energy": "O 86%", "motion": "stretches Bi–O"}, {"frequency_cm-1": 374, "symmetry": "B1g", "relative_intensity": null, "raman_active": true, "kinetic_energy": "O 100%", "motion": "stretches Bi–O"}, {"frequency_cm-1": 420, "symmetry": "A2u (∥ c)", "relative_intensity": 41, "raman_active": false, "kinetic_energy": "O 85%", "motion": "stretches Bi–O"}, {"frequency_cm-1": 457, "symmetry": "Eg", "relative_intensity": null, "raman_active": true, "kinetic_energy": "O 100%", "motion": "stretches Bi–O"}]}}, "structure": {"cell": {"a": 3.839, "c": 12.029}, "sites": [["Bi", "4e", 0, 0, 0.356], ["O", "4d", 0, 0.5, 0.25], ["S", "2a", 0, 0, 0]], "relaxed_in": "r²SCAN", "starting_structure": "a calculated one from the Alexandria database"}, "ground_state": {"method": "r²SCAN", "program": "dft", "energy_above_hull_meV_per_atom": 0, "magnetic_order": "none"}, "notes_on_the_results": {"notes": ["The mode at 36i cm⁻¹ would give the strongest line if its frequency were real. No line or strength counts as a value, since the structure is unstable.", "The Born charges, as means over directions and each element's atoms, are 5.67 for Bi, −3.73 for O and −3.86 for S.", "An imaginary frequency means that in r²SCAN the crystal would distort along that vibration. Moving the atoms along the vibration at 36i cm⁻¹ would lower the space group to Imm2 or Fmm2, or further, depending on how its components are combined."]}, "run_times": {"this_property": ["r²SCAN DFPT Γ-point phonons, permittivity and Born charges with their ground state (5 atoms, 147 k-points, 784-point k-mesh for the density and further k-points of its own for the field's response): 39 s on 4 vCPUs (AMD EPYC).", "r²SCAN DFPT Γ-point phonons with their ground state (5 atoms, 800 k-points): 16 s on 16 vCPUs (AMD EPYC).", "Together these used 6.9 vCPU-minutes."]}}